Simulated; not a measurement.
{"material": "ZrO2 with Y on 6.25% of the cation sites and compensating vacancies on 1.56% of the O sites, as a (111) film at +1% biaxial strain", "wanted": "its permittivity, stiffness and piezoelectric constants", "series": ["Fluorite oxides with 2 Y on cation sites and 1 anion vacancy, in a cell of 32 formula units, as a (111) film at +1% strain: the host changes", "ZrO2 with 2 X on cation sites and 1 anion vacancy, in a cell of 32 formula units, as a (111) film at +1% strain: the element X changes", "ZrO2 with 2 Y on cation sites and 1 anion vacancy, in a cell of 32 formula units, as a (111) film: the strain changes"], "method": "Plane-wave PAW DFT in our DFT code, at 0 K, in a neutral periodic cell of 32 formula units, Zr30Y2O63, with a smooth cutoff centred at 570 eV (510 in HSE06). Structures were searched with the learned potential PET-MAD, and relaxed on the forces of r²SCAN+rVV10. The cations are in one fixed quasi-random arrangement. Vacancies and guest anions are on the lowest sites that a search of each stress-free phase found. The search for the tetragonal phase leans against forms in which Hf and Zr lose their eighth bond, so such a form can lie lower. The film is a bulk cell with no surfaces, whose plane is held at this strain from the same composition's stress-free polar phase (positive is tensile). It can stretch and shear out of that plane. The other phases are clamped to that plane, each in the lowest of the orientations that fit it best. One that wasn't found may last in an orientation that fits less well. Values in r²SCAN, PBEsol and LDA are each relaxed again in that functional, on its own lattice. Gaps are between the last filled and the first empty level on four k-points that include Γ, after a search for lower electronic states, and HSE06's are on the r²SCAN+rVV10 structures. Optical permittivities and Born charges are by perturbation theory, on k-points that our DFT code refines. The ions' harmonic response, the stiffness and the Berry phases are by finite differences on the k-point (¼, ¼, ¼).", "definitions": "Permittivities are relative and at fixed strain, stiffnesses are at fixed field, and piezoelectric constants are the proper ones. All are those of one domain, with no part from moving walls, hopping defects or a change of phase. Axes 1, 2 and 3 are x, y and z, which lie along or near each cell's a, b and c. In the polar phase a is the long axis, and c points along the polarisation as counted from the fluorite structure. The tetragonal phase has a cell like the fluorite's, and its fourfold axis is that of its largest shift, which is usually a. d33f is along the normal of the film, with the plane across it clamped. A mean is a third of the trace. Stiffnesses are the slopes of the stress in the strained state, and C13 is that of σ3. The effective polar frequency is that at which one vibration with all the Born charges' strength would give the ions' part of the permittivity. The shifts are means along axis 3, for a field or a strain along it, and linearity is tested only there. Coordinations are Hoppe's effective ones.", "known_errors": ["Mean errors of r²SCAN+rVV10 against measurements at room temperature, with marks that were set beforehand: monoclinic and polar fluorites' static permittivity, 17% on 4 values (mark 25%); bulk yttria-stabilised zirconia's static permittivity, 21% on 4 values (mark 20%) and 44% on 1 change with doping, which misses; doped tetragonal and cubic films' static permittivity, 41% on 6 values (mark 25%), which misses; yttria-stabilised zirconia's optical permittivity, 9% on 1 value (mark 10%).", "For HfO2 and its alloys alone, the sizes were off by these amounts: static permittivity −31 to +145% (8 values).", "For ZrO2 and its alloys alone, the sizes were off by these amounts: static permittivity −11 to +27% (6 values); optical permittivity +9% (1 value).", "Laboratories differ by up to about half on these permittivities. Stiffnesses, piezoelectric constants, strained films and uncompensated vacancies weren't checked against measurements.", "Against denser k-meshes, in one or two doped cells, the semilocal permittivities, stiffnesses and e33 moved by 0.2% at most, and the shears' e by under 2%, but the one k-point splits tetragonal HfO2's two equal principal values by up to 6%.", "In 16 polar cells VASP, along our DFT code's patterns of shifts, differed on average by 2.9% in the ions' part of ε33, 3.7% in e33 and 0.6% in C33.", "In 3 doped hafnias, the standard deviation between two or three quasi-random arrangements was 0 to 2% in the monoclinic phase's mean static permittivity, 1 to 5% in the polar one's, 18 to 39% in the tetragonal one's and 7 to 43% in e33.", "In 5 doped zirconias, the standard deviation between two or three quasi-random arrangements was 0 to 1% in the monoclinic phase's mean static permittivity, 1 to 10% in the polar one's, 2 to 7% in the tetragonal one's and 3 to 32% in e33."], "doubts": ["Some of these results are doubtful; see the notes after them."], "phases": {"polar orthorhombic (Pca2₁)": {"mean_static_permittivity": {"r²SCAN+rVV10": 26.8, "r²SCAN": 27.7, "PBEsol": 28.2, "LDA": 26.5}, "static_permittivity_normal_to_the_film": {"r²SCAN+rVV10": 26.1, "r²SCAN": 26.8, "PBEsol": 27.5, "LDA": 26.3}, "static_permittivity_11_22_33": {"r²SCAN+rVV10": [21.8, 27.9, 30.7], "r²SCAN": [22.3, 29.2, 31.7], "PBEsol": [23.1, 29.9, 31.6], "LDA": [21.8, 27.7, 30.1]}, "mean_optical_permittivity": {"r²SCAN+rVV10": 4.96, "r²SCAN": 4.94, "PBEsol": 5.41, "LDA": 5.4}, "e33_C_per_m2": {"r²SCAN+rVV10": -1.33, "r²SCAN": -1.19, "PBEsol": -1.21, "LDA": -1.36}, "e31_C_per_m2": {"r²SCAN+rVV10": -1.54, "r²SCAN": -1.91, "PBEsol": -1.39, "LDA": -0.79}, "e32_C_per_m2": {"r²SCAN+rVV10": -1.81, "r²SCAN": -1.82, "PBEsol": -1.67, "LDA": -1.56}, "e15_C_per_m2": {"r²SCAN+rVV10": -0.22, "r²SCAN": -0.29, "PBEsol": -0.22, "LDA": -0.09}, "e24_C_per_m2": {"r²SCAN+rVV10": 0.73, "r²SCAN": 0.72, "PBEsol": 0.78, "LDA": 0.82}, "d33f_pm_per_V": {"r²SCAN+rVV10": -0.64, "r²SCAN": -0.68, "PBEsol": -0.25, "LDA": 0.37}, "C11_C22_C33_GPa": {"r²SCAN+rVV10": [328, 368, 366], "r²SCAN": [304, 366, 367], "PBEsol": [320, 357, 355], "LDA": [357, 378, 371]}, "C23_C13_C12_GPa": {"r²SCAN+rVV10": [120, 98, 127], "r²SCAN": [118, 88, 115], "PBEsol": [119, 99, 127], "LDA": [128, 118, 148]}, "C44_C55_C66_GPa": {"r²SCAN+rVV10": [78, 68, 103], "r²SCAN": [76, 61, 97], "PBEsol": [73, 63, 98], "LDA": [77, 71, 106]}, "gap_eV": {"r²SCAN+rVV10": 3.77, "r²SCAN": 3.83, "PBEsol": 3.38, "LDA": 3.35, "HSE06": 4.87}, "lattice_constants_A": {"r²SCAN+rVV10": [5.298, 5.097, 5.131], "r²SCAN": [5.314, 5.109, 5.145], "PBEsol": [5.282, 5.086, 5.119], "LDA": [5.236, 5.052, 5.079]}, "what_explains_them_in_r²SCAN+rVV10": {"angles_deg": [90.7, 90.7, 90.7], "volume_per_cation_site_A3": 34.64, "density_g_per_cm3": 5.877, "by_element": {"Y": {"coordination": 6.4, "bond_A": 2.269, "bader_charge_e": 2.24, "mean_born_charge_e": 3.98, "shift_against_O_pm_per_MV_per_cm": 1.4, "shift_against_O_pm_per_percent_of_strain": -1.65}, "Zr": {"coordination": 6.6, "bond_A": 2.149, "bader_charge_e": 2.69, "mean_born_charge_e": 5.34, "shift_against_O_pm_per_MV_per_cm": 1.09, "shift_against_O_pm_per_percent_of_strain": -1.01}, "O": {"coordination": 3.4, "bond_A": 2.153, "bader_charge_e": -1.35, "mean_born_charge_e": -2.67}}, "mean_stress_in_the_plane_GPa": 3.3, "anions'_mean_polar_shift_A": 0.257, "vacancies'_and_guest_anions'_sites": [{"what": "anion vacancy", "bonded_sites": ["Y", "Zr", "Zr"], "nearest_dopant_A": 2.1}], "effective_polar_frequency_per_cm": 286, "ions'_part_of_the_permittivity_33": {"linear": 25.7, "between fields of ±1 MV/cm": 25.8}, "with_the_ions_clamped": {"e33_C_per_m2": 0.6, "C33_GPa": 408}, "ions'_part_of_e33_C_per_m2": {"linear": -1.93, "between strains of ±0.5%": -1.93}}}, "tetragonal (P4₂/nmc)": {"orientation": "It has its fourfold axis at about 55° to the film's normal.", "mean_static_permittivity": {"r²SCAN+rVV10": 44.0, "r²SCAN": 40.2, "PBEsol": 45.8, "LDA": 37.9}, "static_permittivity_normal_to_the_film": {"r²SCAN+rVV10": 32.2, "r²SCAN": 32.7, "PBEsol": 33.3, "LDA": 30.5}, "static_permittivity's_principal_values": {"r²SCAN+rVV10": [20.1, 41.0, 70.8], "r²SCAN": [20.6, 40.9, 59.0], "PBEsol": [21.6, 42.3, 73.5], "LDA": [21.9, 39.2, 52.6]}, "mean_optical_permittivity": {"r²SCAN+rVV10": 5.0, "r²SCAN": 4.96, "PBEsol": 5.46, "LDA": 5.47}, "gap_eV": {"r²SCAN+rVV10": 4.52, "r²SCAN": 4.54, "PBEsol": 3.96, "LDA": 3.95, "HSE06": 5.65}, "lattice_constants_A": {"r²SCAN+rVV10": [5.221, 5.111, 5.121], "r²SCAN": [5.242, 5.129, 5.124], "PBEsol": [5.199, 5.099, 5.109], "LDA": [5.143, 5.061, 5.073]}, "share_of_Hf_and_Zr_with_eight_bonds_of_those_that_vacancies_allow": {"r²SCAN+rVV10": 0.99, "r²SCAN": 0.61, "PBEsol": 0.99, "LDA": 0.99}, "what_explains_them_in_r²SCAN+rVV10": {"angles_deg": [90.7, 91.7, 91.4], "volume_per_cation_site_A3": 34.13, "density_g_per_cm3": 5.963, "by_element": {"Y": {"coordination": 7.6, "bond_A": 2.321, "bader_charge_e": 2.26, "mean_born_charge_e": 3.99, "shift_against_O_pm_per_MV_per_cm": 1.57}, "Zr": {"coordination": 6.5, "bond_A": 2.154, "bader_charge_e": 2.69, "mean_born_charge_e": 5.39, "shift_against_O_pm_per_MV_per_cm": 2.06}, "O": {"coordination": 3.3, "bond_A": 2.162, "bader_charge_e": -1.35, "mean_born_charge_e": -2.69}}, "mean_stress_in_the_plane_GPa": 2.6, "anions'_mean_tetragonal_shift_along_a_b_c_A": [0.25, 0.0, 0.04], "vacancies'_and_guest_anions'_sites": [{"what": "anion vacancy", "bonded_sites": ["Zr", "Zr", "Zr", "Zr"], "nearest_dopant_A": 4.1}], "effective_polar_frequency_per_cm": 215, "ions'_part_of_the_permittivity_33": {"linear": 49.9, "between fields of ±1 MV/cm": 50.1}}}, "monoclinic (P2₁/c)": {"orientation": "It has its long axis (when stress-free) at about 55° to the film's normal, its twofold axis at about 55° to the film's normal and the normal within its obtuse angle.", "mean_static_permittivity": {"r²SCAN+rVV10": 20.8, "r²SCAN": 21.1, "PBEsol": 21.5, "LDA": 20.4}, "static_permittivity_normal_to_the_film": {"r²SCAN+rVV10": 21.8, "r²SCAN": 22.2, "PBEsol": 22.5, "LDA": 21.1}, "static_permittivity's_principal_values": {"r²SCAN+rVV10": [18.8, 21.3, 22.4], "r²SCAN": [18.7, 21.8, 22.8], "PBEsol": [19.0, 22.2, 23.4], "LDA": [18.4, 20.7, 22.0]}, "mean_optical_permittivity": {"r²SCAN+rVV10": 4.96, "r²SCAN": 4.93, "PBEsol": 5.4, "LDA": 5.39}, "gap_eV": {"r²SCAN+rVV10": 3.92, "r²SCAN": 4.03, "PBEsol": 3.54, "LDA": 3.45, "HSE06": 5.05}, "lattice_constants_A": {"r²SCAN+rVV10": [5.124, 5.323, 4.985], "r²SCAN": [5.144, 5.334, 4.996], "PBEsol": [5.111, 5.315, 4.968], "LDA": [5.062, 5.28, 4.932]}, "what_explains_them_in_r²SCAN+rVV10": {"angles_deg": [89.7, 94.5, 90.2], "volume_per_cation_site_A3": 33.88, "density_g_per_cm3": 6.007, "by_element": {"Y": {"coordination": 6.8, "bond_A": 2.262, "bader_charge_e": 2.24, "mean_born_charge_e": 3.95, "shift_against_O_pm_per_MV_per_cm": 0.44}, "Zr": {"coordination": 6.6, "bond_A": 2.131, "bader_charge_e": 2.67, "mean_born_charge_e": 5.28, "shift_against_O_pm_per_MV_per_cm": 0.6}, "O": {"coordination": 3.3, "bond_A": 2.133, "bader_charge_e": -1.34, "mean_born_charge_e": -2.64}}, "mean_stress_in_the_plane_GPa": -5.0, "vacancies'_and_guest_anions'_sites": [{"what": "anion vacancy", "bonded_sites": ["Zr", "Zr", "Zr"], "nearest_dopant_A": 3.5}], "effective_polar_frequency_per_cm": 339, "ions'_part_of_the_permittivity_33": {"linear": 16.5, "between fields of ±1 MV/cm": 16.5}}}}, "changes": {"from": "ZrO2 with Y on 6.25% of the cation sites and compensating vacancies on 1.56% of the O sites, as a (111) film at 0% biaxial strain", "the polar phase's static permittivity normal to the film": {"r²SCAN+rVV10": 1.0, "r²SCAN": 1.0, "PBEsol": 1.1, "LDA": 1.3, "methods_agree_on_the_sign": "yes"}, "the polar phase's e33, in C/m²": {"r²SCAN+rVV10": 0.11, "r²SCAN": 0.04, "PBEsol": 0.11, "LDA": 0.19, "methods_agree_on_the_sign": "yes"}, "the polar phase's d33 with its plane clamped, in pm/V": {"r²SCAN+rVV10": 1.19, "r²SCAN": 1.21, "PBEsol": 1.32, "LDA": 1.55, "methods_agree_on_the_sign": "yes"}, "the tetragonal phase's static permittivity normal to the film, with its fourfold axis at about 55° to the film's normal": {"r²SCAN+rVV10": -7.4, "r²SCAN": -10.5, "PBEsol": -7.9, "LDA": -4.0, "methods_agree_on_the_sign": "yes"}}, "r²SCAN+rVV10_structure_of_the_polar_phase": {"cell_A": [[10.596, -0.06, -0.063], [-0.071, 10.194, -0.063], [-0.071, -0.06, 10.262]], "fractional_positions": {"Y": "0.9876 0.9944 0.9967; 0.7658 0.4870 0.7410", "Zr": "0.9852 0.9905 0.5022; 0.0166 0.7548 0.7487; 0.0176 0.7578 0.2487; 0.9843 0.4909 0.9997; 0.9859 0.4907 0.4972; 0.0147 0.2585 0.7505; 0.0155 0.2597 0.2490; 0.7644 0.9891 0.7465; 0.7678 0.9959 0.2549; 0.7405 0.7682 0.0175; 0.7369 0.7587 0.4987; 0.7658 0.4929 0.2507; 0.7358 0.2574 0.0016; 0.7356 0.2543 0.4974; 0.4845 0.9912 0.9974; 0.4838 0.9937 0.4968; 0.4953 0.7613 0.7391; 0.5128 0.7577 0.2481; 0.4866 0.4894 0.0043; 0.4886 0.4879 0.5049; 0.5149 0.2551 0.7504; 0.5149 0.2583 0.2490; 0.2596 0.9947 0.7508; 0.2653 0.9940 0.2484; 0.2359 0.7565 0.0004; 0.2338 0.7585 0.4985; 0.2681 0.4901 0.7523; 0.2676 0.4929 0.2534; 0.2335 0.2610 0.0046; 0.2346 0.2572 0.5007", "O": "0.8534 0.8502 0.8722; 0.8852 0.8542 0.6253; 0.8651 0.8582 0.3773; 0.8804 0.8544 0.1328; 0.9299 0.5977 0.8271; 0.8268 0.5948 0.5580; 0.9357 0.5906 0.3160; 0.8139 0.5914 0.0654; 0.8703 0.3472 0.8769; 0.8874 0.3542 0.6206; 0.8628 0.3581 0.3733; 0.8857 0.3627 0.1265; 0.9288 0.0894 0.8050; 0.8133 0.0851 0.5657; 0.9337 0.0944 0.3260; 0.8142 0.0986 0.0823; 0.6106 0.8587 0.8746; 0.6292 0.8882 0.6238; 0.6125 0.8906 0.3751; 0.6345 0.8997 0.1265; 0.5892 0.6413 0.6039; 0.6825 0.6595 0.3228; 0.5740 0.6570 0.0744; 0.6129 0.3905 0.8759; 0.6307 0.3789 0.6181; 0.6150 0.3945 0.3731; 0.6356 0.3919 0.1253; 0.6774 0.1472 0.8291; 0.5690 0.1515 0.5761; 0.6789 0.1580 0.3233; 0.5641 0.1593 0.0721; 0.3587 0.8591 0.8709; 0.3802 0.8627 0.6192; 0.3619 0.8581 0.3705; 0.3892 0.8588 0.1208; 0.4451 0.5942 0.8314; 0.3320 0.6029 0.5845; 0.4350 0.5965 0.3335; 0.3235 0.5953 0.0797; 0.3648 0.3579 0.8762; 0.3863 0.3588 0.6267; 0.3658 0.3595 0.3780; 0.3845 0.3583 0.1279; 0.4320 0.0883 0.8212; 0.3174 0.0950 0.5741; 0.4326 0.0941 0.3237; 0.3188 0.0912 0.0706; 0.1172 0.8845 0.8686; 0.1345 0.8933 0.6213; 0.1138 0.8929 0.3748; 0.1414 0.8873 0.1272; 0.1860 0.6525 0.8239; 0.0747 0.6552 0.5737; 0.1828 0.6563 0.3254; 0.0681 0.6596 0.0711; 0.1166 0.3938 0.8763; 0.1383 0.3940 0.6259; 0.1159 0.3925 0.3753; 0.1369 0.4015 0.1265; 0.1784 0.1560 0.8284; 0.0687 0.1588 0.5723; 0.1838 0.1585 0.3232; 0.0731 0.1703 0.0790"}}, "notes_on_the_results": {"doubts": ["In r²SCAN the tetragonal cell has distorted with the cell's own period, and only 61% of the Hf and Zr that could have eight bonds keep them. That can halve its permittivity. The other methods are in a less distorted form."]}, "run_times": ["one phase's search with PET-MAD, and its r²SCAN+rVV10 relaxations in our DFT code, 3 runs (95 atoms): 616 to 722 s each on 4 vCPUs (AMD EPYC).", "one phase's search with PET-MAD, and its r²SCAN+rVV10 relaxations in our DFT code, 3 runs (95 atoms): 904 to 1,061 s each on 8 vCPUs (AMD EPYC).", "one phase's r²SCAN+rVV10 relaxations in our DFT code as a clamped film, with starts and steps from PET-MAD, 3 runs (95 atoms): 156 to 682 s each on 8 vCPUs (AMD EPYC).", "r²SCAN+rVV10 relaxations and responses to fields and strains, for 3 phases, in our DFT code (95 atoms): 2,857 s on 16 vCPUs (AMD EPYC).", "the phases relaxed again in r²SCAN, in our DFT code, with steps from PET-MAD (95 atoms): 289 s on 8 vCPUs (AMD EPYC).", "r²SCAN relaxations and responses to fields and strains, for 3 phases, in our DFT code (95 atoms): 1,362 s on 16 vCPUs (AMD EPYC).", "the phases relaxed again in PBEsol, in our DFT code, with steps from PET-MAD (95 atoms): 243 s on 8 vCPUs (AMD EPYC).", "PBEsol relaxations and responses to fields and strains, for 3 phases, in our DFT code (95 atoms): 1,366 s on 16 vCPUs (AMD EPYC).", "the phases relaxed again in LDA, in our DFT code, with steps from PET-MAD (95 atoms): 215 s on 8 vCPUs (AMD EPYC).", "LDA relaxations and responses to fields and strains, for 3 phases, in our DFT code (95 atoms): 935 s on 16 vCPUs (AMD EPYC).", "HSE06 single points in our DFT code, with a search for lower electronic states (95 atoms): 22 s on one H200."]}